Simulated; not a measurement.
{"formula": "ScTe2", "space_group": "Immm", "property": "orbital make-up of the electronic states", "method": {"name": "r²SCAN+rVV10, with Löwdin's projections of the states", "program": "our DFT code", "known_error": "In our tests on 61 crystals, our DFT code and VASP agreed within 0.05 eV on a centre and 1 point on a share nine times in ten, but another choice of orbitals often changes a share by 10 to 60% of itself, and typically moves a centre by 0.1 eV, or by 0.3 for an early metal's d and 0.7 for a metal's p."}, "notes": ["Our DFT code projects the states on free atoms' orbitals, made orthogonal by Löwdin's method, and our own script averages over energy, so counts and shares are approximate.", "A shell's centre is the mean energy of the middle 80% of its filled states, over all its element's atoms, and its marks are the means around their 10% and 90% points. Its count includes its share of the bonds, so a formally empty shell has one too.", "Energies are from the Fermi level, and states are counted down to −17 eV. A shell may have gaps between its marks, so its centre is a mean and needn't be a level. Weight in a distant band can pull a mark far out, and the centre too.", "Densities of states are of both spins, and are converged to about 5%, except beside narrow peaks and in dips. Those at the Fermi level are averaged over about 0.1 eV, so beside a steep edge they take in its tail.", "The rest of the states lies in shells that aren't named, such as most elements' outer s, or in no orbital, as between the atoms. Most metals' empty p shells aren't projected on, so their neighbours' counts and shares take in part of that weight.", "The d shell of Sc is wide enough to take in part of the neighbours' states, so its weight in the filled states and at the Fermi level can be too high.", "These states are calculated without spin–orbit coupling, which would split Te 5p."], "values": {"filled_shells": {"Sc 3d": {"electrons_per_atom": 1.8, "centre_eV": -2.02, "lower_mark_eV": null, "upper_mark_eV": -0.5}, "Te 5s": {"electrons_per_atom": 1.8, "centre_eV": -10.96, "lower_mark_eV": -12.7, "upper_mark_eV": -8.0}, "Te 5p": {"electrons_per_atom": 4.4, "centre_eV": -2.59, "lower_mark_eV": -4.9, "upper_mark_eV": -0.7}}, "states_at_the_fermi_level_per_eV_per_atom": 0.28, "mean_states_per_eV_per_atom_in_ranges_from_the_fermi_level": {"−1.5 to 0 eV": 0.75, "−0.3 to 0 eV": 0.41, "0 to 0.3 eV": 0.23, "0 to 1.5 eV": 0.2}, "shares_at_the_fermi_level_percent": {"Te 5p": 70, "Sc 3d": 25, "Te 5s": 2, "the rest": 3}, "states_at_the_fermi_level_per_eV_per_atom_of_its_element": {"Sc 3d": 0.21, "Te 5s": 0.009, "Te 5p": 0.3}}, "structure": {"cell": {"a": 3.978, "b": 5.927, "c": 13.742}, "sites": [["Sc", "4i", 0, 0, 0.3651], ["Te", "4g", 0, 0.2518, 0], ["Te", "4j", 0.5, 0, 0.2134]], "relaxed_in": "r²SCAN+rVV10", "starting_structure": "a calculated one from the Alexandria database"}, "ground_state": {"method": "r²SCAN+rVV10", "program": "our DFT code", "energy_above_hull_meV_per_atom": 56, "magnetic_order": "none"}, "notes_on_the_results": {"notes": ["Part of Sc 3d lies far down, among the s bands, which pull its lower mark down to −7.0 eV, so that isn't given as a value.", "Within 1.5 eV of the Fermi level the density of states, per eV and atom and averaged over about 0.1 eV, is highest (1.16) at the lower end of that range. Within 1.5 eV of the Fermi level it is lowest (0.12) at +0.60 eV."]}, "run_times": {"this_property": ["Our DFT code, r²SCAN+rVV10 single point with density of states (6 atoms, 9×9×9 k-mesh, 17×17×17 k-mesh for the density of states): 30 s on 16 vCPUs (AMD EPYC)."]}}